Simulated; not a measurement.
{"formula": "Fe3Pd3Pt2", "space_group": "Pmmm", "property": "plasma frequency and Fermi velocity", "method": {"name": "r²SCAN", "program": "The DFT code and BoltzTraP2 26.3.1", "known_error": "In our tests on 28 metals, its plasma frequencies missed the measured ones by 13% in the median and were mostly too high, most of all in the magnets Fe and FeSn, at 1.7 and 2.6 times the measured."}, "notes": ["BoltzTraP2 interpolated the bands from 765 irreducible k-points. The sums over the Fermi surface are at 300 K, without spin–orbit coupling. The plasma frequency is Drude's, unscreened. All electrons are taken to have one mean free path λ, which isn't calculated. Correlations that make electrons heavier are left out.", "These are the figures of the magnetic order that is given, and can change much with that order.", "The remaining notes are on the crystal's structure and ground state.", "r²SCAN puts the magnetic metals Cr, Fe and Co too low in energy beside many of their compounds, so one that has been made can seem unstable, most of all where that element is among its competing phases.", "r²SCAN can give a metal moments that are too large, or that the real one lacks, and can choose the wrong order."], "structure": {"cell": {"a": 3.846, "b": 3.889, "c": 7.572}, "sites": [["Fe", "1a", 0, 0, 0], ["Fe", "1c", 0, 0, 0.5], ["Fe", "1f", 0.5, 0.5, 0], ["Pd", "1h", 0.5, 0.5, 0.5], ["Pd", "2r", 0, 0.5, 0.2423], ["Pt", "2s", 0.5, 0, 0.2412]], "relaxed_in": "r²SCAN", "starting_structure": "a calculated one from the Alexandria database"}, "values": {"plasma_frequency_eV": 5.57, "rms_fermi_velocity_1e5_m_per_s": 5.73, "resistivity_times_mean_free_path_1e-16_ohm_m2": 11.9, "lowest_plasma_frequency_eV": 5.35, "highest_plasma_frequency_eV": 5.68, "resistivity_times_mean_free_path_along_best_axis_1e-16_ohm_m2": 10.6, "resistivity_times_mean_free_path_along_worst_axis_1e-16_ohm_m2": 14.5, "spin_polarisation_of_current_percent": 61}, "ground_state": {"method": "r²SCAN", "program": "dft", "energy_above_hull_meV_per_atom": 16, "magnetic_order": "ferromagnetic"}, "notes_on_the_results": {"notes": ["The plasma frequency is 5.68 eV along b, 5.66 along a and 5.35 along c, with a root mean square of 5.57.", "The resistivity times λ is 10.6 × 10⁻¹⁶ Ω m² along a, 11.2 along b and 14.5 along c, with a harmonic mean of 11.9.", "The mean plasma frequency is 5.00 eV for the majority spin and 2.45 eV for the minority spin, which add in squares. In these sums the two spins have 0.14 and 0.37 states per eV and atom, with root-mean-square velocities of 9.82 and 2.96 × 10⁵ m/s. With one relaxation time, the current's spin polarisation is 61%, in favour of the majority spin."]}, "run_times": {"this_property": ["r²SCAN single point with band energies, 6 runs (8 atoms, 800 k-points, spin-polarised): from 21 s (bands at 125 k-points) to 29 s (bands at 320 k-points) on 16 vCPUs (AMD EPYC), summing to 2.5 min.", "BoltzTraP2, band interpolation and Boltzmann transport, 3 runs (8 atoms, 15 bands): from 43 s (125 irreducible k-points) to 54 s (304 irreducible k-points) on 4 vCPUs (AMD EPYC), summing to 2.4 min.", "Together these used 50 vCPU-minutes."]}}